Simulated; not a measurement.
{"material": "amorphous SiO₂/largely crystalline HfO₂ with an oxide layer of 75% Eu and 25% Ga", "family": "dipole layers between amorphous silica and largely crystalline hafnia", "design": {"dopant": "Ga", "codopant": "Eu", "share": 75}, "added_cations_1e14_per_cm2": {"Eu": 5.44, "Ga": 1.81}, "method": "Learned potentials made this structure. NEP89 quenched the two films, and PET-MAD relaxed them, and then, with every mass set to 25 u, melted the middle of the stack at 5000 K, held it at 3200 K for 4.5 ps, cooled it to 1400 K in 9 ps and then to 100 K, and relaxed it. r²SCAN in VASP at 420 eV (PAW, Γ point, dipole correction) then relaxed it for up to 12 steps, towards 0.12 eV/Å. Atoms tagged 0 stayed where the potentials put them, and those tagged 2 moved as one body. A threshold shift is the vacuum step of a blank, which is the same stack with a layer of HfO₂, less this stack's. The learned potential is poor for open 4f shells, so it melted Y in place of Eu, and only the DFT relaxation tells the two apart. There Eu is trivalent, with its 4f electrons held in the core, so their levels are left out of the gap. Our DFT code has no PAW file of Eu, Gd or Yb with 4f in the core, so VASP calculated these cells. The undoped ones are our DFT code's.", "check_against_measurements": "This method missed its check: for six elements, differences between mean shifts were 0.32 V off, where 0.25 was allowed and predicting no change gives 0.44. That supports a large change's direction, and not its size. The other quantities are unchecked. No measured shift was compared for Eu. No measured shift was compared for Ga.", "limits": "There is no silicon channel, gate metal or fixed charge, and the layer was put at the interface by hand. The potentials have no explicit long-range electrostatics. PET-MAD's energies favour large dipoles more than r²SCAN's do, so it probably exaggerates differences between layers. The slab's free faces can set its gap. The melt's height is fixed by an assumed volume for each oxide, which the added thickness mostly repeats.", "note": "This is one small glass. Its step scatters from glass to glass by 0.6 to 1.2 V, depending on the layer, so only the mean of many is a prediction. A state's shares are of its weight inside VASP's PAW spheres, and another division would give other shares.", "zero_of_the_shifts": "The blank only adds HfO₂ to HfO₂, which should shift nothing, yet its vacuum step lies 0.26 ± 0.05 V from that of the stack with no layer, for an unknown cause. So the zero of these shifts is unsure by about that much, and those from the blank were mostly more negative than the measured ones.", "threshold_shift_of_all_cells_V": {"mean": -0.338, "standard_error": 0.074, "cells": 128, "mean_from_the_stack_with_no_layer": -0.073}, "r2SCAN": {"vacuum_step_hafnia_less_silica_eV": -1.375, "slab_gap_eV": 4.258, "highest_filled_state_shares": {"O": 0.77, "Si": 0.0, "Hf": 0.01, "Eu": 0.21, "Ga": 0.0}, "lowest_empty_state_shares": {"O": 0.16, "Si": 0.0, "Hf": 0.77, "Eu": 0.07, "Ga": 0.0}, "threshold_shift_V": 0.491, "largest_force_left_eV_per_angstrom": 0.409, "dopants": {"Eu": {"effective_coordination_number": 5.19, "oxygen_bond_angstrom": 2.288, "share_of_its_oxygens_on_Si": 0.43, "share_of_its_oxygens_on_Hf": 0.43}, "Ga": {"effective_coordination_number": 3.9, "oxygen_bond_angstrom": 1.83, "share_of_its_oxygens_on_Si": 0.62, "share_of_its_oxygens_on_Hf": 0.25}}, "Si_O_Si_bridges": 42, "oxygens_on_one_Si": 12, "O_O_bonds": 0}, "structure_from_the_learned_potentials": {"cell_angstrom": [10.5, 10.5, 29.0], "elements": "O Si O O O O Si O O O Si O O Si O O Si Si Si O O Si O O O Si Si O Si O O O Si O O Si Si O O Si O Si O Si O O O O Si Si O O Si O O Si O O Si O O O O O O O Si O O O Si O O O Hf O O O O O Hf O O Hf O O Hf O O O Hf O O O Hf O O O Hf O Hf O O O O O O O O O O O Hf O O Hf Hf Hf O O Hf O O Hf Hf Hf Hf Hf Hf Hf O O O Hf Hf Hf O O O O O O Hf O O Eu Eu O O Ga Ga Eu O O O O Eu O O O O Eu O Eu", "tags": "01001000101100110111010010110011010010011000100000010010000101110110111111221222111211221221211221211122211212222211212222212122211111112111121211111111111111111111", "positions_angstrom": [[7.891, 5.193, 6.34], [9.333, 1.922, 10.544], [6.822, 0.282, 8.07], [1.609, 0.13, 8.02], [1.944, 1.631, 10.27], [0.536, 1.276, 5.899], [8.693, 3.921, 7.004], [8.406, 7.182, 8.041], [3.349, 9.22, 11.87], [0.491, 7.145, 7.934], [8.944, 4.682, 10.08], [7.875, 1.941, 9.851], [2.058, 3.404, 5.39], [9.74, 7.282, 8.98], [9.958, 5.931, 9.944], [7.066, 8.992, 9.984], [4.563, 2.6, 8.279], [2.995, 7.758, 11.314], [1.523, 3.445, 15.219], [7.596, 4.973, 10.88], [5.439, 8.671, 7.773], [0.042, 8.018, 11.617], [3.94, 5.146, 5.252], [1.858, 6.798, 5.661], [2.604, 5.228, 9.666], [4.308, 0.776, 5.95], [6.108, 5.676, 11.116], [1.439, 7.573, 10.87], [6.03, 9.64, 8.924], [7.02, 7.79, 5.867], [5.871, 9.757, 12.203], [4.057, 1.229, 11.906], [7.302, 1.797, 8.336], [9.702, 8.35, 10.198], [4.41, 7.724, 5.506], [0.564, 7.515, 6.337], [6.986, 8.72, 11.605], [9.622, 7.086, 5.71], [4.414, 2.258, 5.201], [3.21, 2.335, 11.054], [9.26, 1.256, 11.961], [1.221, 1.483, 8.823], [6.127, 2.892, 8.376], [3.434, 6.524, 5.987], [5.556, 4.84, 12.386], [3.928, 3.719, 7.324], [5.436, 10.142, 5.593], [4.317, 1.161, 7.542], [8.194, 6.815, 6.461], [3.628, 3.622, 5.735], [8.135, 2.38, 7.052], [3.124, 6.487, 12.307], [0.884, 2.815, 6.319], [3.536, 6.479, 7.597], [10.183, 1.354, 9.288], [1.424, 10.497, 6.399], [8.848, 4.271, 8.565], [2.868, 0.084, 5.662], [5.616, 8.594, 6.156], [9.808, 3.525, 10.859], [0.703, 9.109, 6.08], [6.448, 7.174, 11.683], [2.774, 3.526, 12.018], [4.845, 10.278, 9.848], [10.112, 3.799, 6.231], [4.104, 2.765, 9.788], [3.801, 6.148, 9.166], [1.507, 2.741, 7.836], [5.286, 5.599, 9.71], [0.424, 9.246, 12.552], [4.525, 10.256, 11.451], [3.814, 7.599, 9.932], [7.084, 2.792, 15.578], [4.61, 9.084, 19.601], [9.999, 0.634, 22.269], [8.251, 10.018, 21.982], [9.985, 1.077, 19.966], [6.499, 9.696, 23.794], [8.25, 7.294, 21.79], [8.246, 2.045, 21.783], [8.184, 6.999, 19.424], [8.755, 3.134, 18.008], [6.279, 3.107, 19.081], [4.748, 8.548, 23.371], [4.623, 5.429, 18.097], [6.458, 0.75, 20.203], [1.247, 8.55, 23.375], [1.247, 4.772, 21.985], [2.291, 9.567, 16.307], [4.748, 10.019, 21.98], [8.248, 3.295, 23.369], [2.997, 0.751, 20.144], [8.249, 4.769, 21.983], [2.888, 6.085, 20.066], [9.779, 9.807, 18.742], [2.999, 2.003, 23.738], [3.003, 7.254, 23.747], [9.985, 6.126, 20.17], [6.498, 5.883, 22.274], [3.297, 6.851, 15.183], [1.125, 7.255, 19.579], [10.092, 10.495, 16.987], [4.746, 4.771, 21.983], [6.495, 7.255, 23.742], [6.497, 2.003, 23.736], [1.805, 1.125, 17.846], [1.277, 4.591, 14.045], [4.744, 7.296, 21.787], [3.008, 7.882, 18.172], [4.746, 2.045, 21.783], [9.994, 2.002, 23.742], [1.248, 10.02, 21.982], [2.998, 0.634, 22.268], [1.245, 7.298, 21.792], [9.939, 7.835, 18.398], [8.026, 2.093, 19.496], [8.25, 8.548, 23.373], [1.161, 0.638, 15.846], [2.997, 9.696, 23.795], [1.244, 2.047, 21.785], [4.747, 3.295, 23.368], [10.0, 9.694, 23.798], [9.995, 7.252, 23.751], [2.012, 7.53, 16.323], [9.998, 5.885, 22.276], [1.378, 2.095, 19.569], [1.246, 3.298, 23.371], [6.5, 0.632, 22.267], [2.997, 5.886, 22.275], [6.327, 9.739, 18.707], [8.063, 9.054, 19.585], [1.204, 9.313, 19.403], [4.773, 0.599, 18.076], [4.765, 1.926, 19.655], [4.772, 7.036, 19.441], [3.011, 9.92, 18.454], [6.497, 4.444, 23.796], [6.468, 6.139, 20.19], [5.669, 5.004, 15.167], [1.336, 6.118, 17.841], [3.242, 3.197, 19.466], [9.997, 4.443, 23.799], [2.758, 4.712, 18.232], [2.996, 4.444, 23.798], [9.988, 0.57, 14.603], [9.976, 4.948, 17.219], [3.85, 5.219, 13.941], [2.17, 2.026, 14.8], [8.909, 4.967, 14.816], [10.305, 5.916, 14.174], [9.531, 10.306, 13.005], [6.444, 4.474, 17.167], [2.566, 4.165, 16.272], [6.313, 7.816, 18.214], [8.092, 5.745, 17.854], [8.317, 8.96, 12.474], [8.742, 1.72, 16.239], [0.156, 2.993, 16.011], [7.856, 0.627, 18.078], [0.88, 3.779, 18.755], [0.27, 6.886, 15.614], [7.122, 4.164, 13.917], [10.265, 6.596, 12.466], [1.441, 5.127, 11.366]]}, "structure_after_r2SCAN": {"cell_angstrom": [10.5, 10.5, 29.0], "elements": "O Si O O O O Si O O O Si O O Si O O Si Si Si O O Si O O O Si Si O Si O O O Si O O Si Si O O Si O Si O Si O O O O Si Si O O Si O O Si O O Si O O O O O O O Si O O O Si O O O Hf O O O O O Hf O O Hf O O Hf O O O Hf O O O Hf O O O Hf O Hf O O O O O O O O O O O Hf O O Hf Hf Hf O O Hf O O Hf Hf Hf Hf Hf Hf Hf O O O Hf Hf Hf O O O O O O Hf O O Eu Eu O O Ga Ga Eu O O O O Eu O O O O Eu O Eu", "tags": "01001000101100110111010010110011010010011000100000010010000101110110111111221222111211221221211221211122211212222211212222212122211111112111121211111111111111111111", "positions_angstrom": [[7.891, 5.193, 6.34], [9.326, 1.925, 10.522], [6.822, 0.282, 8.07], [1.609, 0.13, 8.02], [1.926, 1.625, 10.276], [0.536, 1.276, 5.899], [8.693, 3.921, 7.004], [8.406, 7.182, 8.041], [3.279, 9.225, 11.825], [0.491, 7.145, 7.934], [8.895, 4.682, 10.075], [7.859, 1.947, 9.854], [2.058, 3.404, 5.39], [9.74, 7.282, 8.98], [9.91, 5.933, 9.94], [7.045, 8.972, 9.986], [4.563, 2.6, 8.279], [2.933, 7.756, 11.287], [1.177, 3.376, 15.165], [7.541, 4.936, 10.874], [5.439, 8.671, 7.773], [-0.0, 8.021, 11.584], [3.94, 5.146, 5.252], [1.858, 6.798, 5.661], [2.596, 5.192, 9.646], [4.308, 0.776, 5.95], [6.037, 5.641, 11.046], [1.385, 7.581, 10.818], [6.03, 9.64, 8.924], [7.02, 7.79, 5.867], [5.807, 9.697, 12.205], [4.041, 1.212, 11.906], [7.302, 1.797, 8.336], [9.668, 8.37, 10.173], [4.41, 7.724, 5.506], [0.564, 7.515, 6.337], [6.918, 8.666, 11.592], [9.622, 7.086, 5.71], [4.414, 2.258, 5.201], [3.196, 2.322, 11.063], [9.29, 1.236, 11.922], [1.221, 1.483, 8.823], [6.127, 2.892, 8.376], [3.434, 6.524, 5.987], [5.378, 4.82, 12.259], [3.928, 3.719, 7.324], [5.436, 10.142, 5.593], [4.317, 1.161, 7.542], [8.194, 6.815, 6.461], [3.628, 3.622, 5.735], [8.135, 2.38, 7.052], [3.011, 6.504, 12.302], [0.884, 2.815, 6.319], [3.536, 6.479, 7.597], [10.171, 1.38, 9.256], [1.424, 10.497, 6.399], [8.848, 4.271, 8.565], [2.868, 0.084, 5.662], [5.616, 8.594, 6.156], [9.776, 3.53, 10.847], [0.703, 9.109, 6.08], [6.397, 7.122, 11.641], [2.722, 3.489, 12.048], [4.837, 10.27, 9.846], [10.112, 3.799, 6.231], [4.09, 2.746, 9.79], [3.783, 6.126, 9.147], [1.507, 2.741, 7.836], [5.287, 5.588, 9.608], [0.371, 9.24, 12.532], [4.484, 10.236, 11.44], [3.798, 7.561, 9.944], [6.648, 2.804, 15.416], [4.134, 9.066, 19.518], [9.456, 0.608, 22.147], [7.709, 9.991, 21.86], [9.463, 1.034, 19.855], [5.957, 9.669, 23.672], [7.707, 7.268, 21.668], [7.704, 2.018, 21.66], [7.659, 6.982, 19.343], [8.235, 3.085, 17.907], [5.77, 3.034, 19.018], [4.205, 8.522, 23.249], [4.102, 5.421, 18.032], [5.941, 0.698, 20.089], [0.705, 8.524, 23.253], [0.705, 4.745, 21.862], [1.932, 9.559, 16.286], [4.205, 9.992, 21.857], [7.705, 3.269, 23.246], [2.476, 0.708, 20.056], [7.706, 4.743, 21.86], [2.355, 6.037, 19.977], [9.281, 9.752, 18.648], [2.457, 1.976, 23.616], [2.46, 7.228, 23.625], [9.459, 6.085, 20.064], [5.956, 5.857, 22.151], [2.967, 6.773, 15.185], [0.597, 7.215, 19.468], [9.7, 10.457, 16.942], [4.203, 4.744, 21.861], [5.952, 7.229, 23.62], [5.955, 1.977, 23.614], [1.353, 1.109, 17.789], [0.973, 4.54, 13.998], [4.202, 7.269, 21.665], [2.521, 7.862, 18.163], [4.203, 2.018, 21.66], [9.452, 1.975, 23.619], [0.705, 9.993, 21.86], [2.455, 0.608, 22.145], [0.702, 7.271, 21.67], [9.418, 7.786, 18.316], [7.51, 2.029, 19.378], [7.707, 8.521, 23.251], [0.787, 0.617, 15.823], [2.454, 9.67, 23.673], [0.702, 2.02, 21.663], [4.204, 3.269, 23.246], [9.457, 9.668, 23.676], [9.453, 7.226, 23.628], [1.679, 7.523, 16.262], [9.455, 5.859, 22.154], [0.869, 2.068, 19.48], [0.704, 3.271, 23.248], [5.957, 0.606, 22.145], [2.454, 5.859, 22.153], [5.819, 9.704, 18.591], [7.541, 9.023, 19.475], [0.686, 9.26, 19.305], [4.259, 0.567, 17.993], [4.251, 1.88, 19.562], [4.255, 7.021, 19.357], [2.52, 9.892, 18.399], [5.955, 4.417, 23.674], [5.946, 6.103, 20.088], [5.478, 5.159, 15.056], [0.889, 6.106, 17.718], [2.732, 3.14, 19.389], [9.455, 4.416, 23.676], [2.266, 4.678, 18.193], [2.453, 4.417, 23.676], [9.685, 0.503, 14.561], [9.505, 4.932, 17.115], [3.609, 5.129, 13.915], [1.832, 1.965, 14.732], [8.718, 5.013, 14.827], [10.105, 5.957, 14.114], [9.421, 10.251, 12.941], [5.968, 4.455, 17.104], [2.194, 4.074, 16.255], [5.793, 7.776, 18.135], [7.603, 5.737, 17.783], [8.24, 8.888, 12.47], [8.288, 1.623, 16.099], [-0.202, 2.892, 15.929], [7.358, 0.568, 17.961], [0.389, 3.752, 18.686], [-0.048, 7.097, 15.452], [6.942, 4.229, 13.814], [10.168, 6.607, 12.401], [1.337, 5.09, 11.327]]}, "run_times": ["melt and quench of 2 cells with the learned potential PET-MAD, 64 runs (164 atoms): 2,820 to 4,438 s each on 4 vCPUs (AMD EPYC, Intel Xeon).", "r²SCAN relaxation in VASP, 128 runs (164 atoms): 998 to 4,667 s each on 16 vCPUs (AMD EPYC, Intel Xeon).", "HSE06 single point in VASP, 4 runs (164 atoms): 1,735 to 1,908 s each on 16 vCPUs (AMD EPYC, Intel Xeon)."]}